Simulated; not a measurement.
{"formula": "Bi2NiPtO8", "space_group": "P2/m", "property": "relaxed structure and formation energy", "method": {"name": "r²SCAN+U (U = 2.4 eV on Ni)", "program": "dft", "known_error": "On oxides and halides with a U in our tests, it missed measured formation enthalpies by 0.03 eV per atom and volumes by 1% on average. Its competing phases and elements may have used any of our builds. Put on one zero, their energies agreed within 0.13 meV per atom in nine of ten, but about one magnetic run in fifty ended in another state."}, "notes": ["The values with spin–orbit coupling rest on a further run, with no atom moved and the spins started along c. All the others leave it out. In our tests on four compounds of Pb, formation energies lay 0.12 eV per atom below measured enthalpies on average without the coupling, and 0.03 below with it.", "The hull is built from a list of measured and predicted phases of these elements, in the same method. Most of those were relaxed by a learned potential and then loosely by DFT, which in a few left the potential's cell as it was.", "The energies of the metals with a U, and of O₂, F₂ and Cl₂, each have a shift that is fitted to measured formation enthalpies.", "A label such as O1 counts that element's sites, in the structure's order.", "The formation energy is relative to rhombohedral Bi, Ni's fitted energy, fcc Pt and O₂'s fitted energy.", "Our list of phases has no other structure of this formula, so none was compared.", "Its two gaps alone don't show whether spin–orbit coupling has inverted the bands.", "r²SCAN+U can choose the wrong magnetic order, or give one to a crystal that really has none."], "caution": "Some of these results are doubtful; see the notes after them.", "structure": {"cell": {"a": 4.683, "b": 6.623, "c": 4.691, "beta": 90.71}, "sites": [["Bi", "2i", 0, 0.2459, 0], ["Ni", "1g", 0.5, 0, 0.5], ["Pt", "1h", 0.5, 0.5, 0.5], ["O", "2m", 0.2038, 0, 0.8006], ["O", "2n", 0.2064, 0.5, 0.8018], ["O", "4o", 0.3133, 0.2561, 0.32]], "relaxed_in": "r²SCAN+U (U = 2.4 eV on Ni)", "before_relaxation": {"source": "a calculated one from the Alexandria database", "space_group": "P2/m", "cell": {"a": 4.747, "b": 6.715, "c": 4.785, "beta": 90.42}, "sites": [["Bi", "2i", 0, 0.2461, 0], ["Ni", "1g", 0.5, 0, 0.5], ["Pt", "1h", 0.5, 0.5, 0.5], ["O", "2m", 0.2207, 0, 0.816], ["O", "2n", 0.238, 0.5, 0.8262], ["O", "4o", 0.2934, 0.2578, 0.3451]]}}, "values": {"formation_energy_eV_per_atom": -0.959, "energy_above_hull_meV_per_atom": 63, "band_gap_eV": 0.0, "states_at_fermi_level_per_eV_per_atom": 0.02, "unenhanced_sommerfeld_coefficient_mJ_per_K2_per_mol_of_atoms": 0.05, "density_g_per_cm3": 9.13, "volume_Å3_per_atom": 12.12, "magnetic_order": "antiferromagnetic", "kind_of_order_is_decided_in_this_method": true, "net_moment_μB_per_formula_unit": 0.0, "formation_energy_with_spin_orbit_eV_per_atom": -0.891, "band_gap_with_spin_orbit_eV": 0.09, "dimensions_of_bonding": 3, "is_polar": false, "nearest_neighbours_Å": {"Ni–O": 1.99, "Pt–O": 1.99, "Bi–O": 2.09}, "neighbours": {"Bi": "6 O (2 at 2.09, 2 at 2.11 and 2 at 2.16 Å) [BiO₆ octahedron, angles 77 to 102°]", "Ni": "6 O (2 at 1.99 and 4 at 2.08 Å) [NiO₆ octahedron, angles 71 to 109°]", "Pt": "6 O (2 at 1.99 and 4 at 2.02 Å) [PtO₆ octahedron, angles 74 to 106°]", "O1": "1 Ni at 1.99 Å and 2 Bi at 2.11 Å", "O2": "1 Pt at 1.99 Å and 2 Bi at 2.16 Å", "O3": "1 Pt at 2.02 Å, 1 Ni at 2.08 Å and 1 Bi at 2.09 Å"}, "shortest_distances_of_other_pairs_Å": {"Bi–Bi": 3.26, "Ni–Pt": 3.31, "Bi–Ni": 3.67, "Bi–Pt": 3.7}, "lowest_mixture_of_other_formulas": [{"formula": "Bi3Pt3O11", "space_group": "Pn-3", "share_of_atoms": 0.472, "formation_energy_eV_per_atom": -1.087, "structure_is_from": "the Materials Project"}, {"formula": "BiO2", "space_group": "C2/c", "share_of_atoms": 0.25, "formation_energy_eV_per_atom": -1.199, "structure_is_from": "the Materials Project"}, {"formula": "Ni7O8", "space_group": "Fm-3m", "share_of_atoms": 0.179, "formation_energy_eV_per_atom": -1.166, "structure_is_from": "our own calculations"}, {"formula": "O2", "share_of_atoms": 0.099}], "energy_above_that_mixture_meV_per_atom": 63}, "notes_on_the_results": {"notes": ["DFT reaches this structure both by itself and after a learned potential has taken the relaxation's first steps. No distortion of lower symmetry was looked for, except any that an order of spins or orbitals brings, so the crystal may be unstable against one.", "The states at the Fermi level are averaged over about 0.1 eV. The mesh of k-points doesn't resolve so few, so they and the Sommerfeld coefficient are only rough.", "The crystal's structure is within 0.1 Å of space group Cmmm.", "Through its 6 O, Bi shares edges with 2 Bi, and corners with 4 Ni and 4 Pt. Through its 6 O, Ni shares edges with 2 Pt, and corners with 8 Bi. Through its 6 O, Pt shares edges with 2 Ni, and corners with 8 Bi.", "Occupations of the d shells' natural orbitals, out of 1 for each spin, with U = 2.4 eV on Ni: Ni, majority 1.00, 0.99 × 3, 0.96 and minority 1.00, 0.99 × 2, 0.16, 0.13.", "The electrons with a U may settle in several states, and this is the lowest that a search found in this cell.", "It has no gap, as the valence and conduction bands overlap, by at least 0.03 eV.", "The crystal comes out as a metal with its U, which suits insulators: a U favours moments, and an order of charges or orbitals that would open a gap can be missed."]}, "run_times": {"relaxation_and_ground_state": ["The learned potential PET-OMat, first guess at the structure, which DFT may not use (12 atoms): 11 s on 4 vCPUs (AMD EPYC).", "r²SCAN+U single point, 20 runs: from 11 s (12 atoms, 108 k-points, light settings) to 24 s (12 atoms, 108 k-points, spin-polarised, light settings) on 4 vCPUs (AMD EPYC), summing to 6.2 min.", "r²SCAN+U single point, 20 runs (24 atoms, spin-polarised): from 8 s (54 k-points, light settings) to 59 s (324 k-points) on 16 vCPUs (AMD EPYC), summing to 5.9 min.", "r²SCAN+U search for the lowest filling of the orbitals, 4 runs (spin-polarised, light settings): from 13 s (24 atoms, 12 k-points) to 36 s (12 atoms, 3×3×3 k-mesh) on 4 vCPUs (AMD EPYC), summing to 92 s.", "r²SCAN+U relaxation, 7 runs (spin-polarised): from 23 s (12 atoms, 96 k-points, 6 steps) to 66 s (24 atoms, 140 k-points, 7 steps) on 16 vCPUs (AMD EPYC), summing to 5.1 min.", "r²SCAN+U single point with band energies, 2 runs (24 atoms, 324 k-points, spin-polarised): 31 s (bands at 10 k-points) and 76 s (bands at 240 k-points) on 16 vCPUs (AMD EPYC).", "r²SCAN+U single point with density of states (24 atoms, 72 k-points, 576-point k-mesh for the density of states, spin-polarised): 42 s on 16 vCPUs (AMD EPYC).", "r²SCAN+U+SOC single point with density of states (24 atoms, 72 k-points, 576-point k-mesh for the density of states): 13 min on 16 vCPUs (AMD EPYC).", "r²SCAN+U+SOC single point with band energies, 2 runs (24 atoms, 72 k-points): 4.7 min (bands at 12 k-points) and 18 min (with a search for the band edges over many further k-points) on 16 vCPUs (AMD EPYC).", "Together these used 14 vCPU-hours."]}}